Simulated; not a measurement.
{"formula": "ZrCoBi", "space_group": "F-43m", "property": "second-order optical susceptibility", "method": {"name": "r²SCAN perturbation theory to third order, for the electrons at low frequency with the ions held", "program": "The DFT code, with our own scripts for the figures over directions", "known_error": "In our tests on CdTe, ZnGeP₂, GaAs and ZnO, whose gaps in r²SCAN are under 1.5 eV, the largest entries were 1.2, 1.2, 1.35 and 3.2 times those measured with infrared light (ZnO's by Zu et al., arXiv:2304.14532), and a smaller entry was far rougher."}, "notes": ["The response has local fields but no excitons, and keeps r²SCAN's own gap, which is about 1.1 eV on its k-mesh, though a mesh can miss the band edges.", "d is half of χ⁽²⁾, in Voigt's notation with x, y and z along a, b and c. Symmetry, and Kleinman's at low frequency, gives the entries that aren't listed, and all change sign in the inverted crystal.", "A powder's d is Kurtz and Perry's root mean square over orientations, which ignores phase matching. The largest d is a size, without its sign.", "A direction in square brackets is a lattice vector's.", "If spin–orbit coupling, which this response leaves out, makes the real gap narrower than r²SCAN's is without it, the electrons' response is probably larger, and if it closes or inverts the gap these values don't hold.", "The tests that give the known error had no compound of Bi."], "caution": "The crystal's structure or ground state is in some doubt; see the notes after the results.", "structure": {"cell": {"a": 6.184}, "sites": [["Zr", "4a", 0, 0, 0], ["Co", "4c", 0.25, 0.25, 0.25], ["Bi", "4b", 0.5, 0.5, 0.5]], "relaxed_in": "r²SCAN", "starting_structure": "a calculated one from the Materials Project"}, "values": {"powder_d_pm_per_V": 41.5, "largest_d_with_pump_and_harmonic_polarised_alike_pm_per_V": 56.7, "light_polarised_for_that_d": "along [111]", "d_pm_per_V": {"d14": -49.1}, "refractive_index": 4.317, "miller_ratio_pm_per_V": 0.008}, "ground_state": {"method": "r²SCAN", "program": "dft", "energy_above_hull_meV_per_atom": 0, "magnetic_order": "none"}, "notes_on_the_results": {"notes": ["Miller's ratio is the powder's d over the cube of the mean linear susceptibility. The run bounds its own numerical error at 0.03 pm/V in an entry of d.", "The remaining notes are on the crystal's structure and ground state.", "Spin–orbit coupling narrows the gap in r²SCAN little, if at all. In our tests on such compounds of Pb, Bi or Po, that gap was typically 20 to 30% narrower than HSE06's, which may itself be too wide."]}, "run_times": {"this_property": ["r²SCAN DFPT Raman tensors and χ⁽²⁾ with their ground state (3 atoms, 6×6×6 k-mesh, 6×6×6 k-mesh for the density and further k-points of its own for the field's response): 28 s on 16 vCPUs (Intel Xeon)."]}}